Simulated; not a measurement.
{"formula": "Sm5Ga3", "space_group": "P4/ncc", "property": "magnetic ground state among collinear orders", "method": {"name": "r²SCAN", "program": "our DFT code", "known_error": "On metals with no moment on V to Ni or in an f shell in our tests, it told rightly whether a magnet has a net moment or is an antiferromagnet in 4 of 7, gave moments to 7 of 18 that have no magnetic order, and made weak magnets' moments several times too large. Its competing phases and elements may have used any of our builds. Put on one zero, their energies agreed within 0.13 meV per atom in nine of ten, but about one magnetic run in fifty ended in another state."}, "notes": ["Sm is calculated as trivalent, with its 4f electrons held in the core, so their moment and levels are left out. Its PAW file is pslibrary's, regenerated with an added f projector that was set by agreement with VASP."], "caution": "Some of these results are doubtful; see the notes after them.", "values": {"magnetic_order_without_4f_moments": "ferromagnetic", "kind_of_order_is_decided_in_this_method": false, "net_moment_without_4f_moments_μB_per_formula_unit": 0.25, "magnetisation_without_4f_moments_T": 0.014, "spin_polarisation_at_fermi_level_percent_without_4f_moments": -3}, "structure": {"origin_choice": 2, "cell": {"a": 7.769, "c": 14.394}, "sites": [["Sm", "4c", 0.25, 0.25, 0.2208], ["Sm", "16g", 0.0649, 0.5922, 0.1037], ["Ga", "4c", 0.25, 0.25, 0.0059], ["Ga", "8f", 0.1305, 0.8695, 0.25]], "relaxed_in": "r²SCAN", "starting_structure": "a measured one from the Crystallography Open Database"}, "ground_state": {"method": "r²SCAN", "program": "our DFT code", "energy_above_hull_meV_per_atom": 1}, "notes_on_the_results": {"notes": ["Its only moments lie outside the 4f shells of Sm. The real crystal's order would be set by the 4f moments, which are left out.", "The polarisation is averaged over about 0.1 eV, and is negative since it favours the minority spin.", "The magnetic order is undecided, since a rougher run with opposed spins, which are slight within the atomic spheres, ended near or below parallel spins and wasn't followed up. The values are for the lowest of the other states. The moment lies between the atoms. DFT often gives a metal weak moments, outside its 4f shells, that the real one lacks, so this one's may not be real. In the real crystal, ordered 4f spins can induce such weak moments, and set their order.", "No state is clearly lower than this one, of those found from eight collinear starts. One rougher run, whose opposed spins are slight within the atomic spheres, ended level with parallel spins, and isn't counted among the other states."]}}